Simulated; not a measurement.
{"formula": "Sr3Ac2UN6", "space_group": "C2/m", "property": "spin–orbit splittings at the band edges", "method": {"name": "r²SCAN with spin–orbit coupling", "program": "dft", "known_error": "In our tests on 11 semiconductors with no atom heavier than tellurium, r²SCAN's split-off energies were typically 5% under the measured ones (in Carrier and Wei, arXiv:cond-mat/0403409), while its gaps are usually too narrow, and its spin splittings have had only one test against measurement (Sakano et al., arXiv:1205.3005)."}, "notes": ["The bands, and so the gap, were made self-consistent with spin–orbit coupling, with no atom moved.", "The crystal has an inversion, which with time reversal keeps every level twofold, so no band's spins are split.", "Coordinates of k are in the reciprocal axes of the conventional cell.", "The remaining notes are on the crystal's structure and ground state.", "In our tests against measurement, r²SCAN bound U₂N₃ too strongly, by 0.12 to 0.15 eV per atom, though it had UN's formation energy right.", "The gap in r²SCAN is typically 20 to 30% too narrow, by our tests.", "With spin–orbit coupling a gap in r²SCAN is usually too narrow, so it needn't be nearer the real one than the gap without."], "values": {"r²SCAN_gap_without_the_coupling_eV": 1.31, "r²SCAN_gap_with_the_coupling_eV": 1.14, "valence_top_at": "zone-boundary point k = (0.5, 0.5, −0.5)", "conduction_bottom_at": "near k = (0.65, 0, −0.31)", "valence_spin_splitting_meV": 0, "valence_spin_splitting_coefficient_α_eV_Å": 0, "conduction_spin_splitting_meV": 0, "conduction_spin_splitting_coefficient_α_eV_Å": 0}, "structure": {"cell": {"a": 6.514, "b": 11.351, "c": 6.429, "beta": 109.68}, "sites": [["Sr", "2a", 0, 0, 0], ["Sr", "4g", 0, 0.3437, 0], ["Ac", "4h", 0, 0.1674, 0.5], ["U", "2d", 0, 0.5, 0.5], ["N", "4i", 0.2802, 0, 0.7098], ["N", "8j", 0.2118, 0.3586, 0.7114]], "relaxed_in": "r²SCAN", "starting_structure": "a calculated one from the Alexandria database"}, "ground_state": {"method": "r²SCAN", "program": "dft", "energy_above_hull_meV_per_atom": 0, "magnetic_order": "none"}, "notes_on_the_results": {"notes": ["Without the coupling, neither edge is a threefold level that lies clear of the other bands, so no split-off energy is given."]}, "run_times": {"this_property": ["r²SCAN+SOC single point with band energies (12 atoms, 36 k-points, with a search for the band edges over many further k-points): 4.2 min on 16 vCPUs (Intel Xeon)."]}}